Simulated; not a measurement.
{"formula": "NaSr3TaO6", "space_group": "R-3c", "property": "lattice thermal conductivity", "of": {"temperature_K": 600}, "method": {"name": "the phonons' Boltzmann equation with three-phonon, four-phonon and isotope scattering, and wave-like tunnelling between branches, on forces from r²SCAN", "program": "The DFT code, phono3py 4.13 and FourPhonon 1.3, with our own scripts for the force constants", "known_error": "In our test of r²SCAN near 300 K on 7 crystals with such strongly damped phonons, it was typically a factor of 1.4 from the measured value, and mostly too low."}, "notes": ["The crystal is taken as perfectly ordered, and any mixing of its elements on one kind of site, as in a solid solution, would usually lower the conductivity, and greatly if their masses differ widely.", "The conductivity is a mean over directions, for the perfect lattice as it is at 0 K, whether or not that survives to this temperature.", "The force constants were fitted to the forces in 64 randomly displaced supercells, with Born charges found by perturbation theory with r²SCAN.", "The strongest bonds set the cubic forces' share, which says little of a loosely held atom.", "The carriers' medians are weighted by the heat that each mode carries, and that of the free path needn't be the product of the other two. These medians follow whichever modes still carry the heat, so more scattering can raise them.", "Branches are counted from the lowest at each wavevector.", "The phonons' mesh has 375 wavevectors, and a listed mode's share of the heat is that of all its equivalent wavevectors together. The modes nearest Γ also stand for the longer waves that the mesh misses, so their shares, and those of the lowest frequencies, depend on the mesh.", "Tunnelling between branches is in the conductivity, and is left out of the shares of the heat and of the medians.", "Wavevectors q are in the reciprocal axes of the conventional cell.", "The values leave out spin–orbit coupling.", "The remaining notes are on the crystal's structure and ground state.", "In a wide-gap oxide of Ti, V, Nb, Ta, Mo or W, the gap in r²SCAN is typically 0 to 15% below the measured edge of absorption, by our tests."], "caution": "Some of these results are doubtful; see the notes after them.", "structure": {"cell": {"a": 9.789, "c": 11.582}, "sites": [["Na", "6a", 0, 0, 0.25], ["Sr", "18e", 0.3509, 0, 0.25], ["Ta", "6b", 0, 0, 0], ["O", "36f", 0.0257, 0.1789, 0.4006]], "relaxed_in": "r²SCAN", "starting_structure": "a calculated one from the Materials Project"}, "values": {"conductivity_W_per_m_K": 2.2, "conductivity_by_axis_W_per_m_K": {"a": 2.1, "b": 2.1, "c": 2.4}, "isotopically_pure_conductivity_W_per_m_K": 2.2, "conductivity_in_100_nm_grains_W_per_m_K": 1.9, "conductivity_by_axis_within_one_100_nm_grain_W_per_m_K": {"a": 1.9, "b": 1.9, "c": 2.0}, "frequency_below_which_heat_is_carried_in_100_nm_grains_cm-1": {"50%": 67, "90%": 226}, "percent_of_heat_by_the_lowest_three_branches_in_100_nm_grains": 66, "lattice_thermal_diffusivity_mm2_per_s": 0.83, "isochoric_heat_capacity_MJ_per_m3_K": 2.7, "heat_carriers": {"median_free_path_nm": 14, "median_speed_km_per_s": 2.9, "median_lifetime_ps": 3.9, "percent_of_heat_capacity_that_carries_half_the_heat": 0.74}, "frequency_below_which_heat_is_carried_cm-1": {"50%": 58, "90%": 183}, "percent_of_heat_by_frequency_cm-1": {"0 to 50": 39, "50 to 100": 38, "100 to 150": 11, "150 to 200": 3, "200 to 250": 1, "250 to 300": 1, "300 to 350": 2, "over 350": 5}, "percent_of_heat_by_branch": {"1": 20, "2": 24, "3": 27, "4": 4, "5": 1, "6": 1, "7 to 66": 22}, "modes_that_carry_the_most_heat": [{"branch": 3, "at": "q = (1/5, 0, 0)", "equivalent_wavevectors": 6, "frequency_cm-1": 43, "speed_km_per_s": 5.3, "lifetime_ps": 9.5, "percent_of_heat": 6.4}, {"branch": 3, "at": "q = (0, 0, 1/5)", "equivalent_wavevectors": 2, "frequency_cm-1": 33, "speed_km_per_s": 5.7, "lifetime_ps": 22, "percent_of_heat": 4.2}, {"branch": 1, "at": "q = (1/5, 0, 0)", "equivalent_wavevectors": 6, "frequency_cm-1": 23, "speed_km_per_s": 2.9, "lifetime_ps": 18, "percent_of_heat": 3.8}, {"branch": 3, "at": "q = (1/5, 0, 1/5)", "equivalent_wavevectors": 6, "frequency_cm-1": 52, "speed_km_per_s": 5.1, "lifetime_ps": 6.9, "percent_of_heat": 3.4}, {"branch": 2, "at": "q = (0, 1/5, 1/5)", "equivalent_wavevectors": 6, "frequency_cm-1": 32, "speed_km_per_s": 3.2, "lifetime_ps": 16, "percent_of_heat": 3.2}, {"branch": 2, "at": "q = (1/5, 0, 1/5)", "equivalent_wavevectors": 6, "frequency_cm-1": 32, "speed_km_per_s": 3.2, "lifetime_ps": 15, "percent_of_heat": 3.1}, {"branch": 3, "at": "q = (0, 1/5, 1/5)", "equivalent_wavevectors": 6, "frequency_cm-1": 52, "speed_km_per_s": 5.2, "lifetime_ps": 5.9, "percent_of_heat": 3.0}, {"branch": 2, "at": "q = (1/5, 0, 0)", "equivalent_wavevectors": 6, "frequency_cm-1": 24, "speed_km_per_s": 3.0, "lifetime_ps": 10, "percent_of_heat": 2.2}], "heat_capacity_weighted_anharmonic_linewidth_percent_of_frequency": 5.7, "cubic_forces_at_classical_thermal_displacements_percent_of_harmonic": 23, "four_phonon_percent_of_heat_carrying_phonons_scattering": 13, "tunnelling_percent_of_conductivity": 24}, "ground_state": {"method": "r²SCAN", "program": "dft", "energy_above_hull_meV_per_atom": 0, "magnetic_order": "none"}, "notes_on_the_results": {"notes": ["The conductivity would be 12% higher without four-phonon scattering, and unchanged in the relaxation-time approximation.", "Our own correction for the longest sound waves, which phono3py's mesh samples poorly, gives 11% of the conductivity.", "The grains' walls are taken to scatter every phonon. The conductivity in grains includes 0.53 W/(m K) of tunnelling, which was calculated again with the walls' scattering added to the modes' widths. The values by axis within one grain include tunnelling.", "Tunnelling isn't calculated again for the mean values without four-phonon scattering and with one isotope of each element, but is held at 0.53 W/(m K).", "By the fitted force constants, the lowest optical mode at Γ is 94 cm⁻¹, moving the atoms mostly perpendicular to c, with 70% of its kinetic energy on Sr and 25% on Ta; and the lowest mode of the waves that double the cell, at q = (1/2, 0, 1/2), is 68 cm⁻¹, moving the atoms mostly perpendicular to c, with 53% of its kinetic energy on Sr, 30% on Ta and 13% on O. A mode can be low because its atoms are heavy, so these shares needn't show which atom is held most loosely.", "At 600 K its phonons are strongly damped. Heat then also shifts their frequencies, which is left out, and can change the value by a third or more.", "A separate calculation of its harmonic spectrum, by frozen waves, found no imaginary mode at its own wavevectors."]}, "run_times": {"this_property": ["Drawing of randomly displaced supercells: 2 s on 4 vCPUs (AMD EPYC).", "r²SCAN single point, 56 runs: from 11 s (88 atoms, 4 k-points) to 38 s (110 atoms, 2×2×2 k-mesh) on 16 vCPUs (AMD EPYC), summing to 16 min.", "r²SCAN single point, 12 runs (66 atoms, 4 k-points): 20 to 26 s each on 4 vCPUs (AMD EPYC), summing to 4.7 min.", "r²SCAN DFPT permittivity and Born charges with their ground state (22 atoms, 32 k-points, further k-points of its own for the field's response): 15 s on 16 vCPUs (AMD EPYC).", "phono3py and FourPhonon, phonon Boltzmann transport with three-phonon scattering and randomly sampled four-phonon processes, after a fit of force constants to given forces (22 atoms, 375 three-phonon q-points): 6.7 min on 16 vCPUs (AMD EPYC).", "Together these used 6.3 vCPU-hours."]}}